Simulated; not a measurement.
{"formula": "Sr2CoGe2", "space_group": "C2/m", "property": "altermagnetism and spin splitting", "method": {"name": "r²SCAN", "program": "dft", "known_error": "Its classing of a given order agreed with a second analysis for all 137 antiferromagnets in our tests, so it is as sure as the calculated order and structure."}, "notes": ["In the calculated order, spins are opposed in half of the Co–Co pairs at 3.30 Å and in all at 4.41 Å. The real crystal's pattern can be another.", "The remaining notes are on the crystal's structure and ground state.", "r²SCAN puts the magnetic metals Cr, Fe and Co too low in energy beside many of their compounds, so one that has been made can seem unstable, most of all where that element is among its competing phases.", "r²SCAN can give a metal moments that are too large, or that the real one lacks, and can choose the wrong order."], "caution": "The crystal's structure or ground state is in some doubt; see the notes after the results.", "values": {"is_altermagnet": false, "largest_spin_moment_within_a_sphere_μB": 1.62}, "structure": {"cell": {"a": 11.869, "b": 4.412, "c": 10.886, "beta": 120.61}, "sites": [["Sr", "4i", 0.0015, 0, 0.1649], ["Sr", "4i", 0.1813, 0, 0.6023], ["Co", "4i", 0.2866, 0, 0.1277], ["Ge", "4i", 0.3219, 0, 0.9313], ["Ge", "4i", 0.4963, 0, 0.3692]], "relaxed_in": "r²SCAN", "starting_structure": "a calculated one from the Alexandria database"}, "ground_state": {"method": "r²SCAN", "program": "dft", "energy_above_hull_meV_per_atom": 153, "magnetic_order": "antiferromagnetic"}, "notes_on_the_results": {"notes": ["It isn't an altermagnet, since a translation takes one spin's atoms to the other's, which makes the two spins' bands the same at every k-point. None of the orders that were searched is one.", "The remaining notes are on the crystal's structure and ground state.", "A non-collinear magnetic order, of which none was calculated, is likely to be lower.", "In its magnetic order, a distortion strains the crystal by up to 0.5% and shifts atoms by up to 0.05 Å, which is averaged out in the structure that is given."]}}